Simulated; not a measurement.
{"formula": "Zr8Al2C3N3", "space_group": "P-3m1", "property": "Bader charges", "method": {"name": "r²SCAN, with Bader's analysis of the density", "program": "our DFT code", "known_error": "In our tests on over 100 crystals, our DFT code's and VASP's mean charges of an element differed by 0.01 e in the median, and by about 0.3 e at most, in perchlorates, where our DFT code's match a calculation with all the electrons."}, "notes": ["Sites are numbered by element in the order of the structure's list, and are given only where an element's atoms differ by 0.05 e or more.", "A Bader charge is not an oxidation state: in a salt it's usually smaller, and in an alloy it also counts how the atoms share the space.", "Our own script averages the atoms' charges, and gives any maximum of the density on a bond between two like atoms of a non-metal or metalloid to those atoms.", "Electrons between the atoms, as in an electride, count as an atom's unless the density has a maximum there."], "structure": {"cell": {"a": 3.3, "c": 25.03}, "sites": [["Zr", "2c", 0, 0, 0.1588], ["Zr", "2c", 0, 0, 0.3462], ["Zr", "2d", "1/3", "2/3", 0.0528], ["Zr", "2d", "1/3", "2/3", 0.4464], ["Al", "2d", "1/3", "2/3", 0.2537], ["C", "1a", 0, 0, 0], ["C", "2d", "1/3", "2/3", 0.8884], ["N", "1b", 0, 0, 0.5], ["N", "2d", "1/3", "2/3", 0.6038]], "relaxed_in": "r²SCAN", "starting_structure": "a calculated one from the Open Quantum Materials Database"}, "values": {"mean_charges_e": {"Zr": 1.75, "Al": -0.95, "C": -2.07, "N": -1.97}, "charges_of_unlike_sites_e": {"Zr1": 1.62, "Zr2": 1.45, "Zr3": 1.94, "Zr4": 1.99}, "mean_basin_volumes_Å3": {"Zr": 13.1, "Al": 25.1, "C": 14.3, "N": 12.8}}, "ground_state": {"method": "r²SCAN", "program": "our DFT code", "energy_above_hull_meV_per_atom": 62, "magnetic_order": "none"}, "run_times": {"this_property": ["Our DFT code, r²SCAN single point with Bader charges (16 atoms, 450 k-points): 11 s on 16 vCPUs (AMD EPYC)."]}}